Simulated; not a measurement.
{"formula": "Tc2O5", "space_group": "C2/c", "property": "electric field gradients and quadrupole couplings", "method": {"name": "r²SCAN", "program": "dft", "known_error": "In our tests on 74 crystals, none a known magnet or with a U, 83 quadrupole couplings lay typically 10% from the measured ones, but small ones can be far off, and in four salts with nearly degenerate d orbitals Fe's Mössbauer splittings were mostly 1.6 to 3 times too large."}, "notes": ["The gradients are for atoms at rest. Vzz is the tensor's principal value of largest size. A coupling is the size of eQVzz/h, for the isotope's tabulated quadrupole moment Q (Stone, IAEA, INDC(NDS)-0833, 2021). A site's number counts its element's sites in the structure's order.", "The gradients are those of the magnetic state, whose order, uneven filling of the orbitals or slight distortion can give a site a gradient or an asymmetry that the structure's symmetry forbids. Where it makes a site's atoms differ, the largest is given. An NQR line leaves out the hyperfine field of that order, which would split it.", "The remaining notes are on the crystal's structure and ground state.", "Without a U, r²SCAN can turn an insulating oxide or halide with moments into a metal.", "r²SCAN can give a metal moments that are too large, or that the real one lacks, and can choose the wrong order."], "caution": "Some of these results are doubtful; see the notes after them.", "structure": {"cell": {"a": 12.425, "b": 4.73, "c": 5.36, "beta": 102.23}, "sites": [["Tc", "8f", 0.1416, 0.2462, 0.2842], ["O", "4e", 0, 0.3919, 0.25], ["O", "8f", 0.1085, 0.0536, 0.9824], ["O", "8f", 0.2029, 0.4269, 0.6347]], "relaxed_in": "r²SCAN", "starting_structure": "a calculated one from the Alexandria database"}, "values": {"sites": {"Tc": {"Vzz_1e21_V_per_m2": -4.58, "asymmetry": 0.76, "isotope": "99Tc", "quadrupole_coupling_size_MHz": 14.3, "highest_NQR_line_MHz": 2.26}, "O1": {"Vzz_1e21_V_per_m2": 3.51, "asymmetry": 0.73, "Vzz_axis": "at 27° to its shortest bond (to Tc)", "isotope": "17O", "quadrupole_coupling_size_MHz": 2.18, "highest_NQR_line_MHz": 0.601}, "O2": {"Vzz_1e21_V_per_m2": 3.27, "asymmetry": 0.68, "Vzz_axis": "towards a neighbouring Tc", "isotope": "17O", "quadrupole_coupling_size_MHz": 2.03, "highest_NQR_line_MHz": 0.565}, "O3": {"Vzz_1e21_V_per_m2": -5.66, "asymmetry": 0.65, "Vzz_axis": "at 81° to its shortest bond (to Tc)", "isotope": "17O", "quadrupole_coupling_size_MHz": 3.5, "highest_NQR_line_MHz": 0.982}}}, "ground_state": {"method": "r²SCAN", "program": "dft", "energy_above_hull_meV_per_atom": 18, "magnetic_order": "antiferromagnetic"}, "notes_on_the_results": {"notes": ["By Löwdin's projections, O1's p orbital along the axis of Vzz holds 1.52 electrons, and the two across it 1.61 each on average; O2's p orbital along the axis of Vzz holds 1.52 electrons, and the two across it 1.61 each on average; O3's p orbital along the axis of Vzz holds 1.73 electrons, and the two across it 1.60 each on average. These counts move charge from anions to cations, so they compare only between sites with like neighbours, and to about 0.03 electron. In our tests an imbalance of under 0.2 electron followed the gradient poorly.", "At Tc, a coarser mesh of k-points may change the gradient by up to a quarter, or by 0.04 × 10²¹ V/m² where it is small."]}, "run_times": {"this_property": ["r²SCAN single point with electric field gradients, 2 runs (14 atoms, spin-polarised): 86 s (672 k-points) and 3.3 min (1,200 k-points) on 16 vCPUs (Intel Xeon).", "r²SCAN single point (14 atoms, 672 k-points, spin-polarised): 98 s on 16 vCPUs (AMD EPYC).", "Together these used 1.7 vCPU-hours."]}}